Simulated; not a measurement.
{"formula": "PdGeS3", "space_group": "C2/m", "property": "self-trapping of a carrier as a small polaron", "of": {"carrier": "hole"}, "method": {"name": "r²SCAN+rVV10 supercell at one k-point, searched from several distortions in PBEsol, with the carrier's self-interaction avoided by taking its energy from an orbital of the distorted, neutral cell and its forces from a run with a twentieth of it", "program": "VASP 6.6.1, with our DFT code for the permittivities", "known_error": "In 34 cases in oxides and halides, of which only three were free holes, it agreed with measurement on whether a carrier traps itself."}, "notes": ["A starting distortion around a single atom was calculated for Pd and S, and for no other element. Much of the valence-band top lies on Pd.", "Only a few of the crystal's bonds and sites were distorted, so a trap elsewhere isn't ruled out.", "The remaining notes are on the crystal's structure and ground state.", "The gap in r²SCAN+rVV10 is typically 20 to 30% too narrow, by our tests."], "values": {"trapping_energy_eV": 0.0}, "structure": {"cell": {"a": 14.185, "b": 3.462, "c": 9.102, "beta": 106.76}, "sites": [["Pd", "4i", 0.1137, 0, 0.4724], ["Ge", "4i", 0.4145, 0, 0.1917], ["S", "4i", 0.1289, 0, 0.9679], ["S", "4i", 0.3227, 0, 0.3543], ["S", "4i", 0.4221, 0, 0.7073]], "relaxed_in": "r²SCAN+rVV10", "starting_structure": "a calculated one from the Materials Project"}, "ground_state": {"method": "r²SCAN+rVV10", "program": "our DFT code", "energy_above_hull_meV_per_atom": 0, "magnetic_order": "none"}, "notes_on_the_results": {"notes": ["The supercell has 50 atoms, and its images lie 9.9 Å apart. In that cell, at one mean-value k-point, away from Γ, VASP relaxed seven starting distortions with PBEsol, in which none bound the hole, and then the likeliest of them with r²SCAN+rVV10. In r²SCAN+rVV10, at that k-point, the undistorted cell's highest filled orbital is 49% on S and 46% on Pd, counting only what lies within spheres about the atoms.", "No self-trapped hole was found. From the likeliest starting structure it spread too far to count as localised in both functionals, even when the forces that it exerts on the atoms were artificially increased. So the trapping energy is given as 0. A large polaron, wider than the cell, isn't ruled out."]}, "run_times": {"this_property": ["Our DFT code, r²SCAN single point, 2 runs (10 atoms): 12 s (60 k-points) and 22 s (225 k-points) on 4 vCPUs (AMD EPYC).", "Our DFT code, r²SCAN single point with band energies (10 atoms, 60 k-points, bands at 104 k-points): 7 s on 16 vCPUs (AMD EPYC).", "Our DFT code, r²SCAN single point with band energies, 2 runs (10 atoms, 60 k-points): 12 s (bands at 56 k-points) and 12 s (bands at 52 k-points) on 4 vCPUs (AMD EPYC).", "Our DFT code, r²SCAN DFPT Γ-point phonons, permittivity and Born charges with their ground state (10 atoms, 81 k-points, 192-point k-mesh for the density and further k-points of its own for the field's response): 65 s on 16 vCPUs (AMD EPYC)."]}}